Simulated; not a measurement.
{"formula": "La3CuSiS7", "space_group": "P6_3", "property": "point defect", "of": {"defect": "F on S's site", "site": ["S", "6c", 0.1161, 0.5899, 0.2752]}, "method": {"name": "HSE06 supercell at one k-point, with the atoms held where r²SCAN left them after a search in PBEsol, and corrected for its size", "program": "VASP 6.6.1, with our DFT code for the band gap and the permittivities, and pydefect 0.10.1 for the correction", "known_error": "Twenty donors' levels were 0.13 eV from measured ones on average, but the eight deeper than 0.1 eV were 0.3 off and the worst 1.2."}, "notes": ["Only the nearest neighbours are listed, so longer bonds may be left out.", "The remaining notes are on the crystal's structure and ground state.", "r²SCAN puts Cu's and Ag's filled d levels too high, so such a compound's gap is typically 0.6 to 1.1 eV too narrow, and can close."], "caution": "Some of these results are doubtful; see the notes after them.", "structure": {"cell": {"a": 10.358, "c": 5.851}, "sites": [["La", "6c", 0.1233, 0.3568, 0], ["Cu", "2a", 0, 0, 0.0223], ["Si", "2b", "1/3", "2/3", 0.4138], ["S", "2b", "1/3", "2/3", 0.7732], ["S", "6c", 0.0843, 0.2466, 0.5135], ["S", "6c", 0.1161, 0.5899, 0.2752]], "relaxed_in": "r²SCAN", "starting_structure": "a calculated one from the Materials Project"}, "values": {"host_band_gap_eV": 2.67, "stable_charges": [1, -1], "transition_levels": [{"charges": "+1/-1", "above_valence_band_eV": 2.36, "below_conduction_band_eV": 0.31}]}, "ground_state": {"method": "r²SCAN", "program": "our DFT code", "energy_above_hull_meV_per_atom": 0, "magnetic_order": "none"}, "notes_on_the_results": {"notes": ["Charges from +1 to −1 were calculated, in a supercell of 48 atoms whose images lie 10.4 Å apart. There, at one mean-value k-point, away from Γ, VASP relaxed 13 defect structures with PBEsol, and then, with r²SCAN, the best at each charge that the defect held. A relaxation stops, often at its first step in the second functional, once it is predicted to gain under 4 meV more in the first or 8 meV in the second, and that gain is counted. One that runs out of steps may have up to 50 meV left. The size correction (after Kumagai and Oba) uses a static permittivity of 14.1 to 15.8 by axis. Of three sites it is on the one that is lowest at a charge of +1, by 0.08 and 0.57 eV in PBEsol. Its other charges were started only there, and on another site its levels may differ.", "VASP then ran HSE06 on three of the defect's structures and on the perfect cell, with the atoms held. Those are the states that were stable in r²SCAN or might become so, and the hybrid hasn't tested any other charge. The valence-band top is the perfect cell's highest level, moved by r²SCAN's step from its k-point to the true top, and the gap of 2.7 eV is HSE06's by our DFT code.", "As the Fermi level rises through the gap, the defect's charge goes from +1 to −1. (+1/−1) lies 2.36 eV above the valence-band top and 0.31 eV below the conduction-band bottom. It takes more than one electron at once (negative U), and there the charge 0 lies 0.25 eV higher by a hydrogen-like estimate.", "Counting from the valence-band top, the study from r²SCAN's energies, in the same gap, has (+1/−1) at 2.27 eV.", "At a charge of +1, it has 1 Si at 1.70 Å and 2 La at 2.87 to 3.24 Å, where S had 1 Si at 2.14 Å and 3 La at 2.93 to 3.09 Å (of which 1 La is now 3.75 Å away), and lies 0.6 Å off the site. At a charge of −1, it has 2 La at 2.39 to 2.49 Å, where S had 1 Si at 2.14 Å and 3 La at 2.93 to 3.09 Å (of which 1 La is now 4.11 Å away and 1 Si is now 3.17 Å away), and lies 1.3 Å off the site.", "Much of the conduction-band bottom lies on La, whose 4f levels r²SCAN misplaces, so the defect's levels are less sure than usual.", "HSE06 often makes so wide a gap too narrow, by a few tenths of an eV or, in the widest, by over 2 eV, so levels may lie further from one edge or both than is given, and one just inside the true gap may be missed."]}, "run_times": {"this_property": ["Our DFT code, r²SCAN single point (24 atoms, 36 k-points): 25 s on 4 vCPUs (AMD EPYC).", "Our DFT code, HSE06 single point with band energies (24 atoms, 36 k-points, bands at 2 k-points): 3.6 min on 32 vCPUs (AMD EPYC).", "Our DFT code, r²SCAN single point with band energies (24 atoms, 45 k-points, bands at 4 k-points): 33 s on 4 vCPUs (AMD EPYC).", "Our DFT code, r²SCAN DFPT Γ-point phonons, permittivity and Born charges with their ground state (24 atoms, 45 k-points, further k-points of its own for the field's response): 2.7 min on 16 vCPUs (AMD EPYC).", "pydefect, finite-size charge corrections, 15 runs: 2 to 3 s each on 4 vCPUs, summing to 32 s.", "Its runs, timed or not, include those on the perfect crystal, and the semilocal search for the defect's structures."]}}